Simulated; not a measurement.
{"formula": "AuSn2Te", "space_group": "R3m", "property": "optical response and colour of a metal", "method": {"name": "r²SCAN+rVV10", "program": "dft", "known_error": "In our tests on 21 metals, its reflectance near 633 nm missed the measured one by 4 percentage points in the median, but by 19 to 28 in copper, TiN and AuAl₂, and in an earlier test by 38 in VN."}, "notes": ["The spectrum is that of independent particles, without local fields or spin–orbit coupling. The free electrons' damping isn't calculated, but taken as 0.1 eV. The transitions between bands are smeared by 0.1 eV, and their lifetimes, which would smooth peaks and dips, are left out.", "A reflectance is a flat surface's at normal incidence, and the colour is that of its mirror reflection in daylight. They and ε are means over polarisations. The film is free-standing and has that mean ε, and the sunlight is AM1.5G. The sphere is far smaller than the wavelength, and a value for a range is a mean over photon energy. The dip is the lowest clear local minimum from 390 to 750 nm, and its place is only rough.", "r²SCAN+rVV10 puts the filled d bands of Au too high, so any transitions from them begin too low, in a true metal by some tenths of an eV.", "The lowest plasmon is taken as the first energy at which ε₁ rises through zero with an ε₂ under 2, or under 5 if that zero is sharp. The strongest peak of energy loss can lie far higher. Over 8 eV ε₁ often grazes zero, so the plasmon can be many eV wide, and another zero could have counted. Its energy hasn't been tested against measurement."], "structure": {"cell": {"a": 4.022, "c": 22.499}, "sites": [["Au", "3a", 0, 0, 0], ["Sn", "3a", 0, 0, 0.4055], ["Sn", "3a", 0, 0, 0.595], ["Te", "3a", 0, 0, 0.17]], "relaxed_in": "r²SCAN+rVV10", "starting_structure": "a calculated one from the Alexandria database"}, "values": {"unscreened_plasma_energy_of_free_electrons_eV": 6.13, "least_unscreened_plasma_energy_over_polarisations_eV": 5.87, "polarisation_of_plasmon_and_onset": "along c", "lowest_plasmon_eV": 14.19, "interband_onset_eV": null, "reflectance_percent": {"450 nm": 69, "550 nm": 73, "633 nm": 74, "650 nm": 74}, "permittivity_at_633_nm": {"ε1": -20, "ε2": 27}, "dip_in_reflectance": {"wavelength_nm": 400, "reflectance_percent": 63}, "interband_ε2": {"0.5 eV": 82, "0.75 eV": 86, "1 eV": 65, "1.25 eV": 38, "1.5 eV": 37, "2 eV": 25, "3 eV": 11, "5 eV": 4.0}, "plasmonic_quality_−ε1/ε2_at_633_nm": 0.75, "colour_CIELAB": {"L*": 88, "a*": -1, "b*": 4, "C*": 4}, "sunlight_absorbed_by_an_opaque_piece_percent": 27, "daylight_through_a_10_nm_film_percent": 17, "width_of_hyperbolic_range_eV": 0.0, "absorption_of_a_small_sphere_in_water_um2_per_um3": {"400 to 700 nm": 12, "700 to 1350 nm": 2.9}, "mean_interband_ε2_from_800_to_2500_nm": 61}, "ground_state": {"method": "r²SCAN+rVV10", "program": "dft", "energy_above_hull_meV_per_atom": 107, "magnetic_order": "none"}, "notes_on_the_results": {"notes": ["The free electrons' plasma energy is 6.13 eV (5.9 across c and 6.6 along c). The plasmon is given for light polarised along c, where the crystal conducts best. With the transitions between bands, the lowest plasmon lies at 14.19 eV, where that polarisation's ε₁ rises through zero and ε₂, with the free electrons' part, is 0.63.", "Up to 8 eV, the mean ε₂ of the transitions between bands has a local peak of 90 at 0.8 eV. For light polarised along c, the ε₂ of the transitions between bands is already over 1 at 0.3 eV, the lowest energy that is looked at, so no onset is given. A clear window, in which it stays under 1 just above the plasmon, is looked for only where the plasmon lies under 5 eV.", "At 633 nm, by axis, ε is −15 + 28i across c and −31 + 23i along c. Depending on the polarisation, it reflects 70% across c and 82% along c, a contrast of 12 points.", "The absorption of a small sphere of it in water has no strong, clear peak between 0.5 and 5 eV, but rises to 137 μm² per μm³ by 5 eV. The sphere's plasmon needs ε₁ near −3.5 and a small ε₂."]}, "run_times": {"this_property": ["r²SCAN+rVV10 single point with independent-particle optics (4 atoms, 578 k-points, 289-point k-mesh for the optics, 63 bands, k·p interpolation between the k-points): 60 s on 4 vCPUs (Intel Xeon)."]}}